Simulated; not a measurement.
{"formula": "NaLi2VF6", "space_group": "R3", "property": "magnetic ground state among collinear orders", "method": {"name": "r²SCAN+U (U = 1 eV on V)", "program": "dft", "known_error": "On oxides and halides with a U in our tests, it told rightly whether a magnet has a net moment or is an antiferromagnet in 158 of 184, missed measured ordered moments by 0.3 μB on average, and gave an order to 10 of 11 that really have none. Its competing phases and elements may have used any of our builds. Put on one zero, their energies agreed within 0.13 meV per atom in nine of ten, but about one magnetic run in fifty ended in another state."}, "notes": ["The moments are spins alone, and a site's is that within a sphere whose radius is about 0.4 of its atom's shortest bond.", "In our tests on five chlorides and bromides, the gap in r²SCAN with a U was up to 1.5 eV too narrow. We have tested no fluoride, whose gap may be several eV too narrow."], "caution": "Some of these results are doubtful; see the notes after them.", "structure": {"cell": {"a": 5.168, "c": 14.201}, "sites": [["Na", "3a", 0, 0, 0], ["Li", "3a", 0, 0, 0.2083], ["Li", "3a", 0, 0, 0.7177], ["V", "3a", 0, 0, 0.5094], ["F", "9b", 0.0084, 0.3399, 0.107], ["F", "9b", 0.0579, 0.6975, 0.2627]], "relaxed_in": "r²SCAN+U (U = 1 eV on V)", "starting_structure": "a calculated one from the Alexandria database"}, "values": {"magnetic_order": "ferromagnetic", "kind_of_order_is_decided_in_this_method": false, "net_moment_μB_per_formula_unit": 2.0, "magnetisation_T": 0.21, "site_moments_μB": {"V": 1.55}, "list_of_orders": [{"order": "parallel spins", "energy_meV_per_magnetic_atom": 0}, {"order": "spins opposed in 2/3 of the V–V pairs at 5.17 Å and 1/3 at 5.60 Å", "energy_meV_per_magnetic_atom": 0.0}, {"order": "spins opposed in 2/3 of the V–V pairs at 5.17 Å and 2/3 at 5.60 Å", "energy_meV_per_magnetic_atom": 0.0}, {"order": "spins opposed in none of the V–V pairs at 5.17 Å and all at 5.60 Å", "energy_meV_per_magnetic_atom": 0.1}]}, "ground_state": {"method": "r²SCAN+U", "program": "dft", "energy_above_hull_meV_per_atom": 24}, "notes_on_the_results": {"notes": ["By their coarse meshes of k-points, the list's energies can be several meV off.", "The lowest orders that were compared lie within 1 meV per magnetic atom of each other, so in this method the crystal would order only below about 10 K, if at all, unless other pairs of spins couple more strongly.", "The magnetic order is undecided, since the lowest states are too close to rank with confidence. One of them has opposed spins and no net moment, and the values are for another.", "This is the lowest state found from five collinear starts. The list's distances and energies, per V, are from rougher runs with fewer k-points, on the structure relaxed from parallel spins. With the full k-points, and relaxed only where that promised a gain, the best other state lies within 0.1 meV per V of it. The list leaves out the state without moments, which lies at +2263.", "The electrons with a U may settle in several states, and this is the lowest that a search found in this cell."]}}